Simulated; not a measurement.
{"formula": "TiSnO4", "space_group": "Cm", "property": "point defect", "of": {"defect": "O vacancy", "site": ["O", "2a", 0.1153, 0, 0.7772]}, "method": {"name": "r²SCAN supercell at one k-point, searched from several starting structures in PBEsol, corrected for its size, and set against HSE06's band edges", "program": "VASP 6.6.1, with our DFT code for the band edges and the permittivity, and pydefect 0.10.1 for the correction", "known_error": "Seven anion vacancies' levels were 0.6 eV from measured ones on average; formation energies were 0.5 eV off for Schottky and Frenkel pairs, nearly all in halides, and a like calculation of neutral oxygen vacancies was 0.8 eV off."}, "notes": ["Charges from +2 to 0 were calculated, in a supercell of 90 atoms whose images lie 9.9 Å apart. There, at one mean-value k-point, away from Γ, VASP relaxed seven defect structures with PBEsol, and then, with r²SCAN, the best at each charge that the defect held. A relaxation stops, often at its first step in the second functional, once it is predicted to gain under 4 meV more in the first or 8 meV in the second, and that gain is counted. One that runs out of steps may have up to 50 meV left. The size correction (after Kumagai and Oba) uses a static permittivity of 19 to 59 by axis. Of three sites it is on the one that is lowest at a charge of +2, by 0.51 and 0.73 eV in PBEsol. Its other charges were started only there, and on another site its levels may differ. Of the nine sites that O has, only three were calculated.", "In such a compound of Ti, HSE06's gap may be too wide as well as too narrow, and the levels' depths err with it. The edges' error also passes into the formation energies of charged states, and of those with a shallow or localised carrier.", "The remaining notes are on the crystal's structure and ground state.", "The gap in r²SCAN is typically 20 to 30% too narrow, by our tests."], "caution": "Some of these results are doubtful; see the notes after them.", "values": {"host_band_gap_eV": 3.67, "stable_charges": [2, 1, 0], "further_charges_may_be_stable": true, "transition_levels": [{"charges": "+2/+1", "above_valence_band_eV": 3.19, "below_conduction_band_eV": 0.48, "kind": "electron localised at the defect"}, {"charges": "+1/0", "above_valence_band_eV": null, "below_conduction_band_eV": null}], "formation_energy_with_fermi_level_at_valence_band_top_eV": {"+2": -4.0, "+1": -0.81, "0": null}, "formation_energy_with_fermi_level_in_mid_gap_eV": -0.33, "growth_for_these_energies": {"favours_the_defect": "most", "chemical_potentials_from_elements_at_0_K_eV": {"O": -2.8}, "in_equilibrium_with": ["the phases into which the crystal would decompose, in its place", "elemental Sn", "solid SnO₂ from the Materials Project"]}, "opposite_growth": {"chemical_potentials_from_elements_at_0_K_eV": {"O": -1.1}, "in_equilibrium_with": ["the phases into which the crystal would decompose, in its place", "O₂ gas at 1000 K and 1 bar"], "adds_to_formation_energy_eV": 1.7}, "unpaired_electrons": {"+2": 0, "+1": 1}, "capture_of_a_carrier": {"charge_before": 1, "captures": "hole", "zero_phonon_line_eV": 3.2, "relaxation_energy_eV": 0.87, "mean_phonon_energy_meV": 77, "huang_rhys_factor": 11.4, "classical_barrier_to_nonradiative_capture_eV": 1.54, "emission_peak_if_radiative_eV": 2.32, "emission_width_at_300_K_eV": 0.64}}, "structure": {"cell": {"a": 9.078, "b": 6.603, "c": 7.346, "beta": 112.33}, "sites": [["Ti", "2a", 0, 0, 0], ["Ti", "2a", 0.02, 0, 0.5073], ["Ti", "2a", 0.3414, 0, 0.8175], ["Sn", "2a", 0.343, 0, 0.317], ["Sn", "2a", 0.6761, 0, 0.1499], ["Sn", "2a", 0.6811, 0, 0.6532], ["O", "2a", 0.1153, 0, 0.7772], ["O", "2a", 0.2446, 0, 0.5303], ["O", "2a", 0.4383, 0, 0.1052], ["O", "2a", 0.5667, 0, 0.8463], ["O", "2a", 0.7909, 0, 0.4534], ["O", "2a", 0.9136, 0, 0.1893], ["O", "4b", 0.0144, 0.297, 0.4802], ["O", "4b", 0.1692, 0.1922, 0.1442], ["O", "4b", 0.351, 0.3019, 0.829]], "relaxed_in": "r²SCAN", "starting_structure": "a calculated one from the Materials Project"}, "ground_state": {"method": "r²SCAN", "program": "our DFT code", "energy_above_hull_meV_per_atom": 34, "magnetic_order": "none"}, "notes_on_the_results": {"notes": ["Aligned by the mean electrostatic potential, HSE06's valence-band top lies 0.76 eV below r²SCAN's, and its conduction-band bottom 0.50 eV above r²SCAN's, whose gap is 2.41 eV with the supercell's settings. These values leave out spin–orbit coupling, which hardly changes the ground state's gap. Unless it is said below, a deep level stays put while those edges move, so its depth changes by that edge's shift.", "At the level (+2/+1) the electron is localised on a single Ti (one with 5 O neighbours). Its energy is taken from the orbital that it fills, in the distorted cell with that orbital empty, since r²SCAN would spread it out, and moves with the conduction-band bottom from r²SCAN to HSE06. The level (+1/0) isn't given: a further electron may well be held like the one before it, but this method can't show how deeply. It isn't known whether the defect can turn negative.", "At a charge of +2, its 2 nearest Ti (at first 1.84 to 1.96 Å away) move about 0.4 Å outwards. At a charge of +1 the defect has the localised electron. 83% of its orbital is on one Ti. The Ti's 5 bonds to O, of 1.80 to 1.97 Å, lengthen by between 0.02 and 0.12 Å.", "These energies put the crystal 34 meV per atom above its competing phases of other formulas, so it is taken as level with them, which narrows the chemical potentials' range or fixes them.", "At a charge of +1 the defect can capture a hole from the valence-band top, which frees 3.20 eV. The atoms then move, by 1.8 amu^½ Å in mass-weighted distance, and give 0.87 eV to phonons, so the emission peaks at 2.32 eV. Of that relaxation, 0.30 eV is the correction for the cell's size, mostly for the ions' polarisation beyond it. The motion and its forces are only those within the cell. By the forces that set off that motion, the phonons' mean energy is 77 meV, and so the Huang–Rhys factor is 11. That makes the band 0.61 eV wide at half its height in the cold, and 0.64 eV at 300 K. The two states' parabolas cross 1.5 eV up, which is the classical barrier to capture without light. Any error in HSE06's gap passes into these energies. Stiff modes rule the phonons' mean energy, so the Huang–Rhys factor is a lower bound. The hole is taken from its band's edge, though by this method it first traps itself in this crystal, by 0.37 eV, which would lower the zero-phonon line by as much. In our tests in GaN, this method's emission peaks were 0.15 to 0.9 eV too low.", "By this method an electron also traps itself in the perfect crystal, by 0.29 eV, so no more than the rest of its depth binds it to the defect.", "These numbers aren't settled, and are only for information. With the Fermi level at the valence-band top, the formation energy came out at 2.84 eV or less at a charge of 0. A bound isn't a run's energy, but that of the next charge with a weakly bound carrier added.", "O₂ is taken as no richer than at 1000 K and 1 bar, and all else is at 0 K. With the Fermi level less than 2.00 eV above the valence-band top its energy is below zero, so it would form until it had pushed the Fermi level back.", "The remaining notes are on the crystal's structure and ground state.", "Another structure of this formula, one from the Materials Project in space group Cmmm, lies 9 meV per atom below the crystal."]}, "run_times": {"this_property": ["Our DFT code, r²SCAN single point (18 atoms, 48 k-points): 13 s on 4 vCPUs (AMD EPYC).", "Our DFT code, HSE06 single point (18 atoms, 48 k-points): 56 s on 16 vCPUs (AMD EPYC).", "Our DFT code, r²SCAN single point with band energies (18 atoms, 100 k-points, bands at 4 k-points): 22 s on 4 vCPUs (AMD EPYC).", "Our DFT code, r²SCAN DFPT Γ-point phonons, permittivity and Born charges with their ground state (18 atoms, 75 k-points, further k-points of its own for the field's response): 65 s on 16 vCPUs (AMD EPYC).", "pydefect, finite-size charge corrections, 13 runs: 2 to 6 s each on 4 vCPUs, summing to 40 s.", "Its runs, timed or not, include those on the perfect crystal, and any on an element, but not those behind its hull of competing phases."]}}